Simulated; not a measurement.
{"material": "amorphous SiO₂/largely crystalline HfO₂ with an oxide layer of 50% W and 50% Yb, at 10.9×10¹⁴ cations/cm²", "family": "thinner and thicker dipole layers between amorphous silica and largely crystalline hafnia", "design": {"dopant": "Yb", "codopant": "W", "share": 50, "cations": 12}, "added_cations_1e14_per_cm2": {"W": 5.44, "Yb": 5.44}, "method": "Learned potentials made this structure. NEP89 quenched the two films, and PET-MAD relaxed them, and then, with every mass set to 25 u, melted the middle of the stack at 5000 K, held it at 3200 K for 4.5 ps, cooled it to 1400 K in 9 ps and then to 100 K, and relaxed it. r²SCAN in VASP at 420 eV (PAW, Γ point, dipole correction) then relaxed it for up to 12 steps, towards 0.12 eV/Å. Atoms tagged 0 stayed where the potentials put them, and those tagged 2 moved as one body. A threshold shift is the vacuum step of a blank, which is the same stack with a layer of HfO₂, less this stack's. The learned potential is poor for open 4f shells, so it melted Lu in place of Yb, and only the DFT relaxation tells the two apart. There Yb is trivalent, with its 4f electrons held in the core, so their levels are left out of the gap. Our DFT code has no PAW file of Eu, Gd or Yb with 4f in the core, so VASP calculated these cells. The undoped ones are our DFT code's. The blank's layer has as many cations as this one. What HSE06 adds to the blank is taken from a blank with eight. No cell was tested for whether bonds still join the silica to the hafnia.", "check_against_measurements": "At this dose the method failed its check. With La, Al and Y, mean shifts from the blank were 0.37 V off, where predicting no shift gives 0.29, though the three came out in the measured order. From the stack with no layer, which wasn't the check's zero, they were 0.20 V off. The measured values were interpolated or scaled from other doses, and the other elements and quantities are unchecked at this one. No measured shift was compared for W. No measured shift was compared for Yb.", "limits": "There is no silicon channel, gate metal or fixed charge, and the layer was put at the interface by hand. The potentials have no explicit long-range electrostatics. PET-MAD's energies favour large dipoles more than r²SCAN's do, so it probably exaggerates differences between layers. The slab's free faces can set its gap. The melt's height is fixed by an assumed volume for each oxide, which the added thickness mostly repeats.", "note": "This is one small glass. Its step scatters from glass to glass by 0.6 to 1.2 V, depending on the layer, so only the mean of many is a prediction. A state's shares are of its weight inside VASP's PAW spheres, and another division would give other shares.", "zero_of_the_shifts": "The blank only adds HfO₂ to HfO₂, which should shift nothing, yet its vacuum step lies 0.41 ± 0.05 V from that of the stack with no layer, for an unknown cause. So the zero of these shifts is unsure by about that much, and those from the blank were mostly more negative than the measured ones. This layer's mean shift is negative from the blank and positive from the stack with no layer, so the calculation doesn't show which way it moves a threshold.", "threshold_shift_of_all_cells_V": {"mean": -0.281, "standard_error": 0.092, "cells": 128, "mean_from_the_stack_with_no_layer": 0.129}, "r2SCAN": {"vacuum_step_hafnia_less_silica_eV": 1.07, "slab_gap_eV": 0.863, "highest_filled_state_shares": {"Si": 0.0, "O": 0.94, "Hf": 0.05, "W": 0.0, "Yb": 0.0}, "lowest_empty_state_shares": {"Si": 0.03, "O": 0.26, "Hf": 0.0, "W": 0.71, "Yb": 0.0}, "threshold_shift_V": -2.793, "largest_force_left_eV_per_angstrom": 1.589, "dopants": {"W": {"effective_coordination_number": 4.61, "oxygen_bond_angstrom": 1.85, "share_of_its_oxygens_on_Si": 0.2, "share_of_its_oxygens_on_Hf": 0.4}, "Yb": {"effective_coordination_number": 5.29, "oxygen_bond_angstrom": 2.207, "share_of_its_oxygens_on_Si": 0.38, "share_of_its_oxygens_on_Hf": 0.31}}, "Si_O_Si_bridges": 41, "oxygens_on_one_Si": 14, "O_O_bonds": 0}, "structure_from_the_learned_potentials": {"cell_angstrom": [10.5, 10.5, 32.0], "elements": "Si Si O O Si O O Si O Si Si Si O O O O Si Si O O O O Si O O O O O Si O Si O O O O O Si O Si O Si O O O O O O O O O Si O Si Si Si Si O Si O O O O O Si Si O O O O O O Si O O O O O O Hf O O O O O Hf O O Hf O Hf O O Hf O O O Hf Hf O Hf Hf O O Hf O O O O Hf Hf O Hf Hf Hf O O O O Hf O O O O O O O Hf O Hf Hf O O Hf O O O O Hf Hf Hf O Hf O O O W O Yb Yb O W O O W O O O O O O W W O O W Yb O O O O O O O Yb O Yb O O O Yb O O O", "tags": "100111101110010111010010101001011010100111000111111010001110000100111010112212212112222221111121121222211212222121211112221111112122212121211122111111111111111111111111111111111111111", "positions_angstrom": [[5.598, 3.548, 14.197], [10.06, 7.42, 6.521], [2.42, 7.739, 7.659], [7.073, 6.976, 12.597], [8.725, 0.502, 15.179], [0.713, 3.508, 9.702], [0.494, 4.805, 11.714], [6.4, 3.985, 7.067], [5.406, 10.092, 10.653], [2.335, 0.861, 12.205], [7.157, 1.173, 12.778], [7.18, 6.887, 6.215], [9.618, 8.591, 7.573], [4.185, 8.736, 12.552], [2.889, 2.609, 8.583], [9.022, 9.392, 14.954], [10.031, 4.361, 10.449], [7.806, 4.657, 9.801], [6.654, 5.325, 6.125], [8.682, 3.464, 10.609], [2.307, 5.9, 5.864], [6.117, 7.909, 5.484], [6.03, 5.896, 12.094], [0.992, 3.598, 7.058], [6.575, 5.135, 10.703], [8.722, 7.001, 5.655], [4.118, 7.704, 17.85], [6.251, 1.048, 8.631], [8.091, 9.01, 7.938], [4.044, 2.988, 14.52], [3.432, 8.661, 8.51], [2.137, 1.003, 10.625], [9.673, 0.523, 18.2], [0.709, 1.144, 8.505], [3.897, 0.771, 12.526], [4.889, 4.062, 7.637], [5.687, 7.713, 17.614], [2.571, 5.163, 8.338], [4.986, 8.916, 6.109], [3.636, 8.114, 9.977], [1.543, 0.09, 9.425], [9.984, 8.305, 12.413], [0.806, 8.001, 5.617], [0.138, 6.085, 7.282], [6.625, 2.439, 6.486], [1.963, 2.614, 16.761], [6.269, 10.334, 13.128], [6.287, 2.442, 13.234], [5.638, 4.858, 13.282], [9.208, 5.595, 9.771], [3.584, 7.66, 11.507], [2.778, 10.134, 8.502], [0.818, 8.763, 11.736], [1.266, 2.675, 8.392], [3.678, 4.028, 8.704], [6.469, 0.862, 7.006], [4.549, 6.402, 11.612], [4.972, 10.082, 12.22], [9.372, 8.499, 18.59], [7.447, 4.266, 8.266], [7.717, 10.283, 6.95], [4.834, 8.659, 7.715], [3.55, 8.438, 5.422], [6.743, 0.215, 9.956], [1.484, 5.181, 7.112], [7.299, 7.582, 7.7], [7.399, 1.114, 11.155], [7.778, 9.562, 9.44], [8.479, 1.115, 13.667], [5.354, 0.035, 6.082], [1.406, 10.094, 12.703], [2.321, 7.546, 6.044], [0.462, 6.002, 20.812], [5.13, 2.532, 20.652], [3.732, 4.386, 26.526], [6.178, 7.88, 26.574], [10.337, 0.806, 22.718], [6.497, 6.128, 24.762], [7.614, 0.88, 25.042], [5.186, 7.837, 22.676], [3.777, 6.125, 24.566], [3.079, 6.733, 20.805], [10.44, 2.293, 20.694], [9.031, 9.628, 24.565], [7.615, 4.379, 25.048], [8.985, 7.88, 26.523], [3.731, 0.881, 26.517], [2.366, 7.877, 25.044], [6.173, 0.876, 26.567], [1.516, 7.951, 21.378], [6.38, 8.788, 16.653], [8.412, 6.481, 20.657], [9.174, 9.588, 22.404], [7.874, 7.831, 22.852], [8.979, 0.882, 26.518], [2.669, 5.725, 15.765], [9.809, 6.646, 19.178], [10.279, 6.128, 26.151], [10.393, 7.852, 22.607], [2.366, 4.379, 25.048], [5.031, 9.626, 26.146], [6.496, 2.63, 24.76], [1.251, 9.629, 24.764], [6.353, 4.12, 20.672], [2.272, 2.663, 21.097], [6.176, 4.375, 26.578], [0.211, 4.263, 15.585], [9.025, 2.633, 24.566], [5.028, 6.127, 26.154], [2.363, 0.88, 25.046], [3.776, 2.636, 24.567], [9.304, 6.048, 22.448], [7.618, 7.878, 25.048], [3.894, 2.717, 22.415], [1.247, 6.128, 24.757], [2.605, 0.924, 22.962], [5.4, 9.59, 20.918], [7.897, 9.64, 20.859], [9.13, 2.564, 22.403], [8.983, 4.386, 26.524], [3.779, 9.626, 24.561], [1.246, 2.629, 24.756], [5.089, 0.944, 22.629], [5.682, 6.061, 20.873], [2.73, 4.477, 22.917], [10.452, 4.214, 22.259], [1.345, 0.828, 21.357], [2.667, 7.846, 23.018], [10.278, 9.627, 26.153], [4.13, 6.06, 22.428], [0.928, 7.876, 26.574], [0.922, 0.88, 26.575], [5.028, 2.628, 26.153], [5.205, 4.268, 22.483], [0.926, 4.376, 26.574], [7.999, 4.452, 22.855], [3.735, 7.879, 26.516], [4.107, 9.621, 22.497], [10.277, 2.629, 26.151], [6.584, 7.888, 21.113], [7.818, 0.833, 22.855], [6.494, 0.845, 21.101], [6.502, 9.627, 24.754], [9.025, 6.13, 24.565], [1.604, 0.539, 19.183], [0.447, 9.781, 18.67], [7.63, 0.799, 16.297], [6.491, 2.251, 17.56], [8.626, 7.548, 13.898], [8.354, 3.419, 16.941], [0.916, 3.996, 20.525], [6.682, 0.836, 19.038], [7.734, 2.633, 20.969], [7.448, 5.085, 16.703], [0.095, 9.653, 20.746], [2.319, 4.532, 19.525], [0.302, 7.257, 14.862], [8.552, 5.95, 17.795], [1.984, 7.597, 11.836], [8.11, 5.805, 15.199], [2.199, 4.012, 11.74], [0.951, 5.845, 15.856], [2.609, 9.653, 21.164], [4.516, 1.478, 16.899], [3.241, 1.895, 15.798], [2.758, 6.516, 18.74], [1.116, 9.356, 17.042], [1.931, 2.419, 12.639], [10.316, 4.121, 19.052], [6.547, 7.954, 19.003], [0.772, 9.384, 10.206], [6.201, 3.744, 15.666], [1.206, 7.954, 19.276], [0.726, 9.625, 15.032], [2.579, 0.445, 15.026], [7.63, 9.715, 18.117], [2.803, 4.958, 12.971], [3.548, 4.111, 10.431], [6.491, 4.109, 18.618], [10.254, 2.576, 17.256], [0.756, 6.184, 17.607], [10.234, 1.031, 15.563], [6.005, 6.184, 16.973]]}, "structure_after_r2SCAN": {"cell_angstrom": [10.5, 10.5, 32.0], "elements": "Si Si O O Si O O Si O Si Si Si O O O O Si Si O O O O Si O O O O O Si O Si O O O O O Si O Si O Si O O O O O O O O O Si O Si Si Si Si O Si O O O O O Si Si O O O O O O Si O O O O O O Hf O O O O O Hf O O Hf O Hf O O Hf O O O Hf Hf O Hf Hf O O Hf O O O O Hf Hf O Hf Hf Hf O O O O Hf O O O O O O O Hf O Hf Hf O O Hf O O O O Hf Hf Hf O Hf O O O W O Yb Yb O W O O W O O O O O O W W O O W Yb O O O O O O O Yb O Yb O O O Yb O O O", "tags": "100111101110010111010010101001011010100111000111111010001110000100111010112212212112222221111121121222211212222121211112221111112122212121211122111111111111111111111111111111111111111", "positions_angstrom": [[6.05, 3.729, 14.104], [10.06, 7.42, 6.521], [2.42, 7.739, 7.659], [7.183, 7.333, 12.586], [9.257, 0.779, 15.006], [0.715, 3.507, 9.684], [0.625, 4.912, 11.637], [6.4, 3.985, 7.067], [5.566, 10.057, 10.658], [2.484, 1.004, 12.172], [7.407, 1.287, 12.691], [7.18, 6.887, 6.215], [9.618, 8.591, 7.573], [4.24, 8.913, 12.56], [2.889, 2.609, 8.583], [9.584, 9.658, 14.982], [10.105, 4.433, 10.439], [7.868, 4.764, 9.771], [6.654, 5.325, 6.125], [8.717, 3.601, 10.653], [2.307, 5.9, 5.864], [6.117, 7.909, 5.484], [6.231, 6.169, 12.1], [0.992, 3.598, 7.058], [6.734, 5.418, 10.668], [8.722, 7.001, 5.655], [5.088, 8.032, 17.309], [6.251, 1.048, 8.631], [8.091, 9.01, 7.938], [4.489, 3.213, 14.425], [3.432, 8.661, 8.51], [2.157, 1.099, 10.599], [10.494, 0.535, 17.903], [0.709, 1.144, 8.505], [4.075, 0.966, 12.303], [4.889, 4.062, 7.637], [6.617, 7.751, 17.109], [2.571, 5.163, 8.338], [4.986, 8.916, 6.109], [3.661, 8.152, 9.985], [1.575, 0.135, 9.447], [10.029, 8.464, 12.411], [0.806, 8.001, 5.617], [0.138, 6.085, 7.282], [6.625, 2.439, 6.486], [2.486, 2.836, 16.698], [6.394, 10.542, 13.119], [6.66, 2.661, 13.044], [5.991, 5.076, 13.252], [9.31, 5.625, 9.648], [3.673, 7.769, 11.553], [2.778, 10.134, 8.502], [0.889, 8.83, 11.754], [1.266, 2.675, 8.392], [3.678, 4.028, 8.704], [6.469, 0.862, 7.006], [4.705, 6.564, 11.65], [5.107, 10.21, 12.211], [10.34, 8.493, 18.076], [7.447, 4.266, 8.266], [7.717, 10.283, 6.95], [4.834, 8.659, 7.715], [3.55, 8.438, 5.422], [6.837, 0.238, 9.94], [1.484, 5.181, 7.112], [7.299, 7.582, 7.7], [7.57, 1.134, 11.062], [7.848, 9.574, 9.418], [8.791, 1.163, 13.462], [5.354, 0.035, 6.082], [1.6, 10.185, 12.62], [2.321, 7.546, 6.044], [1.489, 6.177, 20.486], [6.236, 2.667, 20.202], [4.69, 4.496, 25.954], [7.135, 7.99, 26.001], [11.335, 0.943, 22.11], [7.455, 6.239, 24.189], [8.572, 0.991, 24.469], [6.186, 7.948, 22.151], [4.734, 6.235, 23.993], [4.128, 6.938, 20.221], [11.531, 2.461, 20.075], [9.989, 9.738, 23.992], [8.572, 4.49, 24.475], [9.943, 7.991, 25.95], [4.689, 0.991, 25.944], [3.324, 7.988, 24.471], [7.13, 0.986, 25.994], [2.504, 8.059, 20.891], [7.486, 8.538, 16.026], [9.404, 6.555, 20.162], [10.168, 9.684, 21.898], [8.866, 7.934, 22.308], [9.937, 0.993, 25.946], [3.394, 6.318, 15.025], [10.85, 6.609, 18.735], [11.237, 6.238, 25.578], [11.388, 7.99, 22.145], [3.324, 4.49, 24.475], [5.988, 9.736, 25.573], [7.454, 2.741, 24.187], [2.209, 9.739, 24.191], [7.465, 4.288, 20.452], [3.365, 2.721, 20.505], [7.134, 4.486, 26.005], [1.05, 4.54, 15.049], [9.982, 2.744, 23.993], [5.986, 6.237, 25.581], [3.32, 0.99, 24.473], [4.733, 2.746, 23.994], [10.331, 6.202, 21.939], [8.575, 7.988, 24.474], [4.923, 2.788, 21.869], [2.204, 6.238, 24.184], [3.588, 1.052, 22.397], [6.414, 9.695, 20.439], [8.912, 9.71, 20.345], [10.16, 2.638, 21.847], [9.941, 4.496, 25.951], [4.736, 9.736, 23.988], [2.203, 2.739, 24.184], [6.076, 1.043, 22.125], [6.704, 6.168, 20.405], [3.593, 4.627, 22.143], [11.405, 4.302, 21.843], [2.369, 0.932, 20.796], [3.682, 7.936, 22.466], [11.236, 9.738, 25.58], [5.108, 6.217, 21.858], [1.885, 7.986, 26.001], [1.88, 0.99, 26.002], [5.986, 2.739, 25.58], [6.147, 4.394, 22.054], [1.884, 4.486, 26.001], [8.896, 4.577, 22.186], [4.693, 7.989, 25.943], [5.091, 9.719, 21.967], [11.234, 2.739, 25.578], [7.574, 8.014, 20.604], [8.826, 0.93, 22.33], [7.51, 0.931, 20.652], [7.46, 9.737, 24.181], [9.983, 6.241, 23.992], [2.508, 0.637, 18.66], [1.363, 9.785, 18.27], [8.088, 0.948, 16.08], [7.03, 2.369, 17.374], [8.667, 7.818, 14.104], [9.094, 3.418, 16.62], [2.046, 4.158, 20.204], [7.591, 0.8, 18.631], [8.806, 2.662, 20.409], [8.201, 5.081, 16.55], [1.104, 9.714, 20.282], [3.268, 4.745, 19.015], [0.71, 7.575, 14.744], [9.471, 6.046, 17.358], [2.069, 7.675, 11.874], [8.572, 5.795, 14.912], [2.334, 4.13, 11.719], [1.685, 6.145, 15.411], [3.602, 9.762, 20.632], [5.041, 1.552, 16.667], [3.707, 2.095, 15.664], [3.781, 6.713, 18.162], [2.083, 9.424, 16.651], [2.027, 2.538, 12.608], [11.169, 4.49, 18.834], [7.468, 8.132, 18.463], [0.839, 9.409, 10.202], [6.765, 3.798, 15.524], [2.196, 8.034, 18.806], [1.2, 9.81, 14.864], [2.961, 0.786, 14.688], [8.607, 9.788, 17.656], [3.018, 5.031, 12.935], [3.671, 4.161, 10.371], [7.491, 4.275, 18.331], [10.914, 2.645, 17.359], [1.789, 6.216, 17.234], [10.73, 1.37, 15.353], [6.658, 6.157, 16.82]]}, "run_times": ["melt and quench of 2 cells with the learned potential PET-MAD, 64 runs (183 atoms): 2,363 to 5,221 s each on 4 vCPUs (AMD EPYC, Intel Xeon).", "r²SCAN relaxation in VASP, 128 runs (183 atoms): 1,918 to 6,652 s each on 16 vCPUs (AMD EPYC, Intel Xeon).", "HSE06 single point in VASP, 4 runs (183 atoms): 1,917 to 3,871 s each on 16 vCPUs (AMD EPYC)."]}